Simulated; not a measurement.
{"formula": "TiNiIrZn", "space_group": "F-43m", "property": "plasma frequency and Fermi velocity", "method": {"name": "r²SCAN", "program": "The DFT code and BoltzTraP2 26.3.1", "known_error": "In our tests on 28 metals, its plasma frequencies missed the measured ones by 13% in the median and were mostly too high, most of all in the magnets Fe and FeSn, at 1.7 and 2.6 times the measured."}, "notes": ["BoltzTraP2 interpolated the bands from 145 irreducible k-points. The sums over the Fermi surface are at 300 K, without spin–orbit coupling. The plasma frequency is Drude's, unscreened. All electrons are taken to have one mean free path λ, which isn't calculated. Correlations that make electrons heavier are left out.", "These are the figures of the magnetic order that is given, and can change much with that order."], "caution": "The crystal's structure or ground state is in some doubt; see the notes after the results.", "structure": {"cell": {"a": 5.981}, "sites": [["Ti", "4a", 0, 0, 0], ["Ni", "4c", 0.25, 0.25, 0.25], ["Ir", "4d", 0.75, 0.75, 0.75], ["Zn", "4b", 0.5, 0.5, 0.5]], "relaxed_in": "r²SCAN", "starting_structure": "a calculated one from the Alexandria database"}, "values": {"plasma_frequency_eV": 4.66, "rms_fermi_velocity_1e5_m_per_s": 4.07, "resistivity_times_mean_free_path_1e-16_ohm_m2": 9.76, "spin_polarisation_of_current_percent": 18}, "ground_state": {"method": "r²SCAN", "program": "dft", "energy_above_hull_meV_per_atom": 26, "magnetic_order": "ferromagnetic", "kind_of_order_is_decided_in_this_method": false}, "notes_on_the_results": {"notes": ["The mean plasma frequency is 3.57 eV for the majority spin and 2.99 eV for the minority spin, which add in squares. In these sums the two spins have 0.26 and 0.41 states per eV and atom, with root-mean-square velocities of 5.00 and 3.35 × 10⁵ m/s. With one relaxation time, the current's spin polarisation is 18%, in favour of the majority spin.", "The remaining notes are on the crystal's structure and ground state.", "Another structure of this formula, one from Alexandria in space group I-4m2, lies 26 meV per atom below the crystal.", "The magnetic order is undecided, since the lowest states are too close to rank with confidence. DFT often gives a metal weak moments that the real one lacks, so this one's may not be real."]}, "run_times": {"this_property": ["r²SCAN single point with band energies, 3 runs (4 atoms, 16×16×16 k-mesh, spin-polarised): from 25 s (bands at 145 k-points) to 33 s (bands at 320 k-points) on 4 vCPUs (AMD EPYC), summing to 84 s.", "BoltzTraP2, band interpolation and Boltzmann transport, 2 runs (4 atoms, 8 bands): 9 s (56 irreducible k-points) and 9 s (145 irreducible k-points) on 4 vCPUs (Intel Xeon).", "Together these used 6.8 vCPU-minutes."]}}